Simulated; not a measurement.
{"formula": "Hf2Ag3Au", "space_group": "P4mm", "property": "a calculation that gave no result", "of": {"calculation": "magnetocrystalline anisotropy", "settings": {"functional": "r2SCAN", "self-consistent": false}}, "method": {"name": "magnetocrystalline anisotropy, for the crystal as relaxed in r²SCAN", "program": "dft"}, "caution": "The crystal's structure or ground state is in some doubt; see the notes after the results.", "structure": {"cell": {"a": 3.523, "c": 8.887}, "sites": [["Hf", "1a", 0, 0, 0], ["Hf", "1b", 0.5, 0.5, 0.4936], ["Ag", "1a", 0, 0, 0.327], ["Ag", "1a", 0, 0, 0.6675], ["Ag", "1b", 0.5, 0.5, 0.8228], ["Au", "1b", 0.5, 0.5, 0.1626]], "relaxed_in": "r²SCAN", "starting_structure": "a calculated one from the Open Quantum Materials Database"}, "ground_state": {"method": "r²SCAN", "program": "dft", "energy_above_hull_meV_per_atom": 84, "magnetic_order": "antiferromagnetic", "kind_of_order_is_decided_in_this_method": false}, "notes_on_the_results": {"notes": ["The anisotropy is not settled, since the spins' response to spin–orbit coupling could not be solved.", "The remaining notes are on the crystal's structure and ground state.", "The magnetic order is undecided, since the lowest states are too close to rank with confidence. DFT often gives a metal weak moments that the real one lacks, so this one's may not be real."]}, "run_times": {"this_calculation": ["r²SCAN single point with force-theorem magnetic anisotropy, stopped by an error (12 atoms, 363 k-points, spin-polarised): 3.0 min on 16 vCPUs (Intel Xeon)."]}}